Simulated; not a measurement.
{"formula": "Ba3MnMo2O9", "space_group": "C2", "property": "relaxed structure and formation energy", "method": {"name": "r²SCAN+U (U = 1.7 eV on Mn and 2.7 eV on Mo)", "program": "dft", "known_error": "On oxides and halides with a U in our tests, it missed measured formation enthalpies by 0.03 eV per atom and volumes by 1% on average. Its competing phases and elements may have used one too. Put on one zero, their energies agreed within 0.13 meV per atom in nine of ten, but about one magnetic run in fifty ended in another state."}, "notes": ["A learned potential took the relaxation's first steps, and DFT finished it. No distortion of lower symmetry was looked for, except any that an order of spins or orbitals brings, so the crystal may be unstable against one.", "The hull is built from a list of measured and predicted phases of these elements, in the same method. Most of those were relaxed by a learned potential and then loosely by DFT, which in a few left the potential's cell as it was.", "The energies of the metals with a U, and of O₂, F₂ and Cl₂, each have a shift that is fitted to measured formation enthalpies.", "A label such as Ba1 counts that element's sites, in the structure's order.", "The formation energy is relative to bcc Ba, Mn's fitted energy, Mo's fitted energy and O₂'s fitted energy.", "The gap in r²SCAN+U may be too narrow, but a U on Mo or W can also open a gap in a crystal that is really a metal.", "r²SCAN+U can choose the wrong magnetic order, or give one to a crystal that really has none.", "With a U, an order of the d orbitals can distort a crystal far more than it really does."], "caution": "Some of these results are doubtful; see the notes after them.", "values": {"formation_energy_eV_per_atom": -2.642, "energy_above_hull_meV_per_atom": 11, "band_gap_eV": 0.58, "gap_is_direct": false, "least_direct_gap_eV": 0.59, "density_g_per_cm3": 6.43, "volume_Å3_per_atom": 13.81, "magnetic_order": "ferrimagnetic", "kind_of_order_is_decided_in_this_method": false, "net_moment_μB_per_formula_unit": 3.0, "dimensions_of_bonding": 3, "is_polar": true, "nearest_neighbours_Å": {"Mo–O": 1.87, "Mn–O": 2.13, "Ba–O": 2.82}, "neighbours": {"Ba1 and Ba2": "12 O at 2.82 to 3.04 Å [BaO₁₂ cuboctahedron]", "Mn": "6 O (2 at 2.13, 2 at 2.17 and 2 at 2.21 Å) [MnO₆ octahedron]", "Mo": "6 O at 1.87 to 2.20 Å [MoO₆ octahedron, uneven bonds, angles 85 to 94°]", "O1": "2 Mo at 2.09 Å (178° apart) and 4 Ba (1 at 2.88, 1 at 2.89 and 2 at 2.91 Å)", "O2, O3 and O4": "1 Mo at 1.87 to 1.96 Å, 1 Mn at 2.13 to 2.21 Å (Mo–O–Mn 175 to 178°) and 4 Ba at 2.86 to 2.96 Å", "O5": "2 Mo at 1.94 and 2.20 Å (173° apart) and 4 Ba at 2.82 to 3.04 Å"}, "shortest_distances_of_other_pairs_Å": {"Ba–Mo": 3.5, "Ba–Mn": 3.52}, "lowest_mixture_of_other_formulas": [{"formula": "Ba2MnMoO6", "space_group": "Fm-3m", "share_of_atoms": 0.667, "formation_energy_eV_per_atom": -2.659, "structure_is_from": "the Materials Project"}, {"formula": "BaMoO3", "space_group": "P4/mmm", "share_of_atoms": 0.333, "formation_energy_eV_per_atom": -2.641, "structure_is_by_analogy": true}], "energy_above_that_mixture_meV_per_atom": 11}, "structure": {"cell": {"a": 10.108, "b": 5.763, "c": 7.114, "beta": 90.73}, "sites": [["Ba", "2a", 0, 0, 0], ["Ba", "4c", 0.1666, 0.495, 0.3365], ["Mn", "2b", 0, 0.9997, 0.5], ["Mo", "4c", 0.1658, 0.4944, 0.8281], ["O", "2a", 0, 0.4992, 0], ["O", "4c", 0.0872, 0.2558, 0.6772], ["O", "4c", 0.0896, 0.7346, 0.6865], ["O", "4c", 0.1745, 0.9911, 0.3248], ["O", "4c", 0.2466, 0.2756, 0.0021]], "relaxed_in": "r²SCAN+U (U = 1.7 eV on Mn and 2.7 eV on Mo)", "before_relaxation": {"source": "a calculated one from the Open Quantum Materials Database", "space_group": "P-3m1", "cell": {"a": 5.789, "c": 7.104}, "sites": [["Ba", "1a", 0, 0, 0], ["Ba", "2d", "1/3", "2/3", 0.3393], ["Mn", "1b", 0, 0, 0.5], ["Mo", "2d", "1/3", "2/3", 0.833], ["O", "3e", 0.5, 0, 0], ["O", "6i", 0.1739, 0.8261, 0.6796]]}}, "notes_on_the_results": {"notes": ["The crystal's relaxation began in space group P-3m1 with 15 atoms in the primitive cell, and didn't keep that symmetry.", "Through its 12 O, Ba1 shares faces with 6 Ba, 2 Mn and 6 Mo, and corners with 12 Ba. Through its 12 O, Ba2 shares faces with 6 Ba, 3 Mn and 5 Mo, and corners with 12 Ba. Through its 6 O, Mn shares faces with 8 Ba, and corners with 6 Mo. Through its 6 O, Mo shares faces with 8 Ba, and corners with 3 Mn and 3 Mo (Mo–O–Mo 173 to 178°).", "No other structure of this formula was found to lie lower.", "The magnetic order is undecided, since the lowest states are too close to rank with confidence.", "The gap depends on the order: in r²SCAN+U and on the same k-points, another state, with opposed spins and no net moment, has a gap that is 0.43 eV wider.", "Occupations of the d shells' natural orbitals, out of 1 for each spin, with U = 1.7 eV on Mn and 2.7 eV on Mo: Mn, majority 0.99 × 3, 0.98 × 2 and minority 0.09 × 2, 0.05, 0.04, 0.03; Mo, majority 0.96, 0.40, 0.39, 0.36, 0.35 and minority 0.39, 0.37, 0.32, 0.31, 0.25.", "The electrons with a U may settle in several states, and this is the lowest that a search found in this cell. The orbitals with a U have less symmetry than the starting structure, and the atoms were free to follow.", "The band gap is indirect, from the zone-boundary point k = (1, 0, −0.5) to a point near k = (0.52, 0, −0.24). Both edges of the gap belong to the minority spin. The least direct gap within one spin lies at the zone-boundary point k = (1, 0, −0.5). Here k is in the reciprocal axes of the conventional cell."]}, "run_times": {"relaxation_and_ground_state": ["The learned potential PET-OMat, first guess at the structure, which DFT may not use (15 atoms): 11 s on 4 vCPUs (AMD EPYC).", "r²SCAN+U single point, 6 runs (15 atoms, spin-polarised): from 19 s (36 k-points, light settings) to 49 s (4×4×4 k-mesh) on 4 vCPUs (AMD EPYC), summing to 3.1 min.", "r²SCAN+U single point, 20 runs (spin-polarised): from 14 s (15 atoms, 90 k-points, light settings) to 82 s (30 atoms, 120 k-points) on 16 vCPUs (AMD EPYC), summing to 11 min.", "r²SCAN+U search for the lowest filling of the orbitals, 3 runs (15 atoms, 18 k-points, spin-polarised, light settings): 16 s to 9.0 min each on 4 vCPUs (AMD EPYC), summing to 15 min.", "r²SCAN+U relaxation, 4 runs (spin-polarised): from 38 s (15 atoms, 90 k-points, 8 steps) to 65 s (15 atoms, 100 k-points, 13 steps) on 16 vCPUs (AMD EPYC), summing to 3.2 min.", "r²SCAN+U single point with band energies, 3 runs (15 atoms, 240 k-points, spin-polarised): from 30 s (bands at 34 k-points) to 71 s (bands at 166 k-points) on 16 vCPUs (AMD EPYC), summing to 2.2 min.", "Together these used 5.6 vCPU-hours."]}}